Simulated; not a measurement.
{"formula": "Y4ZnAl", "space_group": "P4/mmm", "property": "altermagnetism and spin splitting", "method": {"name": "r²SCAN", "program": "dft", "known_error": "Its classing of a given order agreed with a second analysis for all 137 antiferromagnets in our tests, so it is as sure as the calculated order and structure."}, "notes": ["The remaining notes are on the crystal's structure and ground state.", "r²SCAN can give a metal moments that are too large, or that the real one lacks, and can choose the wrong order."], "values": {"is_altermagnet": false, "largest_spin_moment_within_a_sphere_μB": 0.15}, "structure": {"cell": {"a": 3.59, "c": 12.433}, "sites": [["Y", "2g", 0, 0, 0.3519], ["Y", "2h", 0.5, 0.5, 0.1421], ["Zn", "1a", 0, 0, 0], ["Al", "1d", 0.5, 0.5, 0.5]], "relaxed_in": "r²SCAN", "starting_structure": "a calculated one from the Alexandria database"}, "ground_state": {"method": "r²SCAN", "program": "dft", "energy_above_hull_meV_per_atom": 37, "magnetic_order": "antiferromagnetic"}, "notes_on_the_results": {"notes": ["In the calculated order, spins are parallel out to 3.53 Å, and opposed in half of the Y1–Y1 pairs at 3.59 Å and in half of the Y2–Y2 pairs at 3.59 Å. An element's sites are numbered as they come in the structure. The real crystal's pattern can be another.", "It isn't an altermagnet, since a translation takes one spin's atoms to the other's, which makes the two spins' bands the same at every k-point. None of the orders that were searched is one."]}}